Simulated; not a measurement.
{"formula": "Ni4AlGe3", "space_group": "Cm", "property": "relaxed structure and formation energy", "method": {"name": "r²SCAN", "program": "dft", "known_error": "On alloys and other crystals with few anions or none in our tests, it missed measured formation enthalpies by 0.05 eV per atom and volumes by 1.5% on average. Its competing phases and elements may have used any of our builds. Put on one zero, their energies agreed within 0.13 meV per atom in nine of ten, but about one magnetic run in fifty ended in another state."}, "notes": ["A learned potential took the relaxation's first steps, and DFT finished it. No distortion of lower symmetry was looked for, except any that an order of spins or orbitals brings, so the crystal may be unstable against one.", "The hull is built from a list of measured and predicted phases of these elements, in the same method. Most of those were relaxed by a learned potential and then loosely by DFT, which in a few left the potential's cell as it was.", "In our tests the cohesive energies of 22 transition metals missed by 0.4 eV per atom on average, and a compound carries its elements' errors in proportion.", "The states at the Fermi level are averaged over about 0.1 eV.", "A label such as Ni1 counts that element's sites, in the structure's order.", "The formation energy is relative to ferromagnetic fcc Ni, fcc Al and diamond Ge.", "Our list of phases has no other structure of this formula, so none was compared."], "values": {"formation_energy_eV_per_atom": -0.315, "energy_above_hull_meV_per_atom": 51, "cohesive_energy_eV_per_atom": 4.55, "band_gap_eV": 0.0, "states_at_fermi_level_per_eV_per_atom": 0.46, "unenhanced_sommerfeld_coefficient_mJ_per_K2_per_mol_of_atoms": 1.08, "density_g_per_cm3": 7.57, "volume_Å3_per_atom": 13.14, "magnetic_order": "none", "dimensions_of_bonding": 3, "is_polar": true, "nearest_neighbours_Å": {"Ni–Ge": 2.37, "Ni–Al": 2.41}, "neighbours": {"Ni1": "4 Ge (2 at 2.41, 1 at 2.46 and 1 at 2.48 Å), 4 Ni (2 at 2.42, 1 at 2.58 and 1 at 2.59 Å) and 2 Al at 2.47 Å", "Ni2": "4 Ge (2 at 2.37 and 2 at 2.38 Å), 2 Al at 2.41 Å and 4 Ni (2 at 2.42, 1 at 2.64 and 1 at 2.72 Å)", "Ni3": "6 Ge at 2.41 to 2.50 Å, 4 Ni (3 at 2.58 and 1 at 2.64 Å) and 1 Al at 2.75 Å", "Ni4": "5 Ge (4 at 2.42 to 2.48 and 1 at 2.85 Å), 2 Al at 2.43 Å and 4 Ni (2 at 2.58, 1 at 2.59 and 1 at 2.72 Å)", "Al": "7 Ni at 2.41 to 2.75 Å and 3 Ge (1 at 2.84, 1 at 2.93 and 1 at 3.00 Å)", "Ge1": "6 Ni at 2.38 to 2.48 Å, 2 Ge at 2.78 Å and 1 Al at 2.93 Å", "Ge2": "7 Ni (6 at 2.37 to 2.48 and 1 at 2.85 Å) and 2 Al at 2.84 and 3.00 Å", "Ge3": "6 Ni at 2.38 to 2.50 Å and 2 Ge at 2.78 Å"}, "shortest_distances_of_other_pairs_Å": {"Al–Al": 3.85}, "lowest_mixture_of_other_formulas": [{"formula": "NiGe", "space_group": "Pnma", "share_of_atoms": 0.75, "formation_energy_eV_per_atom": -0.263, "structure_is_from": "the Materials Project"}, {"formula": "NiAl", "space_group": "Pm-3m", "share_of_atoms": 0.25, "formation_energy_eV_per_atom": -0.676, "structure_is_from": "the Materials Project"}], "energy_above_that_mixture_meV_per_atom": 51}, "structure": {"cell": {"a": 11.551, "b": 3.847, "c": 4.839, "beta": 102.06}, "sites": [["Ni", "2a", 0, 0, 0], ["Ni", "2a", 0.0015, 0, 0.5015], ["Ni", "2a", 0.2052, 0, 0.3347], ["Ni", "2a", 0.7913, 0, 0.6722], ["Al", "2a", 0.4224, 0, 0.6981], ["Ge", "2a", 0.1858, 0, 0.8296], ["Ge", "2a", 0.5668, 0, 0.2904], ["Ge", "2a", 0.8147, 0, 0.1807]], "relaxed_in": "r²SCAN", "before_relaxation": {"source": "a calculated one, made by putting other elements into a structure from the Materials Project or the Crystallography Open Database and relaxing it with the learned potential PET-OMat", "space_group": "Cm", "cell": {"a": 11.59, "b": 3.906, "c": 4.883, "beta": 101.96}, "sites": [["Ni", "2a", 0, 0, 0], ["Ni", "2a", 0.0017, 0, 0.5031], ["Ni", "2a", 0.2066, 0, 0.3387], ["Ni", "2a", 0.792, 0, 0.6712], ["Al", "2a", 0.4237, 0, 0.701], ["Ge", "2a", 0.187, 0, 0.8322], ["Ge", "2a", 0.5668, 0, 0.2868], ["Ge", "2a", 0.8146, 0, 0.18]]}}, "notes_on_the_results": {"notes": ["No lower state came from starting with parallel or opposed spins."]}, "run_times": {"relaxation_and_ground_state": ["The learned potential PET-OMat, first guess at the structure, which DFT may not use (8 atoms): 10 s on 4 vCPUs (AMD EPYC).", "r²SCAN single point, 13 runs (8 atoms): from 12 s (324 k-points, light settings) to 87 s (324 k-points, spin-polarised, light settings) on 4 vCPUs, summing to 7.5 min.", "r²SCAN relaxation (8 atoms, 420 k-points, 5 steps): 40 s on 4 vCPUs (Intel Xeon 6975P-C).", "r²SCAN single point with band energies (8 atoms, 420 k-points, bands at 619 k-points): 73 s on 4 vCPUs (Intel Xeon 6975P-C).", "Together these used 38 vCPU-minutes."]}}